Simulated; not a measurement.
{"formula": "CuNpCl6", "space_group": "C2/m", "property": "orbital make-up of the electronic states", "method": {"name": "r²SCAN+U+rVV10 (U = 3 eV on Cu), with Löwdin's projections of the states", "program": "our DFT code", "known_error": "In our tests on eleven compounds of Cr to Ni, VASP's U, which acts on other orbitals than our DFT code's, gave the d states 1 to 9 points more of the valence edge, in one made the lowest empty state another band's, and moved the d states' centre up by up to 0.4 eV and the anion's p down by up to 0.6 in the five where those were compared, while another choice of orbitals often changes a share by 10 to 60% of itself."}, "notes": ["Our DFT code projects the states on free atoms' orbitals, made orthogonal by Löwdin's method, and our own script averages over energy, so counts and shares are approximate.", "A shell's centre is the mean energy of the middle 80% of its filled states, over all its element's atoms, and its marks are the means around their 10% and 90% points. Its count includes its share of the bonds, so a formally empty shell has one too.", "Energies are from the valence-band top, and states are counted down to −12 eV, or −17 for Np 6d and Cl 3p. A shell may have gaps between its marks, so its centre is a mean and needn't be a level. Weight in a distant band can pull a mark far out, and the centre too.", "The U lowers the filled states of the shell that it acts on and raises the empty ones, so these figures depend on its size.", "In reality the 5f states of Np are much changed by spin–orbit coupling and by correlation, which are left out, so their figures are only a rough guide.", "The shares of the highest filled and the lowest empty state are means over any states that are degenerate with them. Those within 0.3 eV can differ, since a flatter band nearby can outweigh that state.", "The rest of the states lies in shells that aren't named, such as most elements' outer s, or in no orbital, as between the atoms. Most metals' empty p shells aren't projected on, so their neighbours' counts and shares take in part of that weight.", "The d shell of Np is wide enough to take in part of the neighbours' states, so its weight in the filled states can be too high.", "The remaining notes are on the crystal's structure and ground state.", "A partly filled 5f shell has several states in r²SCAN, and a calculation can end in one that is up to 0.1 eV per atom above the lowest, with another gap and another ranking of the magnetic orders.", "The ground state's moments on neptunium are the spins alone, without the orbital moments that spin–orbit coupling brings. The real moments on neptunium, and their order, may be quite different, or they may vanish.", "r²SCAN puts the filled 5f levels of neptunium too high and the empty ones too low, so the real gap may be much wider than r²SCAN's, as it was by 1.5 to 2 eV in our tests of three dioxides.", "With spin–orbit coupling a gap in r²SCAN+U+rVV10 is usually too narrow, so it needn't be nearer the real one than the gap without.", "r²SCAN+U+rVV10 can choose the wrong magnetic order, or give one to a crystal that really has none."], "caution": "The crystal's structure or ground state is in some doubt; see the notes after the results.", "values": {"filled_shells": {"Cu 3d": {"electrons_per_atom": 9.4, "centre_eV": -3.79, "lower_mark_eV": -5.2, "upper_mark_eV": -1.9}, "Np 6d": {"electrons_per_atom": 2.1, "centre_eV": null, "lower_mark_eV": null, "upper_mark_eV": -1.9}, "Np 5f": {"electrons_per_atom": 3.9, "centre_eV": -0.67, "lower_mark_eV": -2.1, "upper_mark_eV": -0.1}, "Cl 3p": {"electrons_per_atom": 5.3, "centre_eV": -2.31, "lower_mark_eV": -4.1, "upper_mark_eV": -1.1}}, "shares_within_0.3_eV_of_the_valence_band_top_percent": {"Np 5f": 78, "Cl 3p": 20, "Cu 3d": 1, "the rest": 1}, "shares_within_0.3_eV_of_the_conduction_band_bottom_percent": {"Cu 3d": 50, "Cl 3p": 43, "Np 5f": 5, "the rest": 2}, "shares_of_the_highest_filled_state_percent": {"Np 5f": 74, "Cl 3p": 25, "the rest": 1}, "shares_of_the_lowest_empty_state_percent": {"Cu 3d": 46, "Cl 3p": 42, "Np 5f": 9, "the rest": 2}}, "structure": {"cell": {"a": 6.436, "b": 10.628, "c": 6.437, "beta": 111.13}, "sites": [["Cu", "2a", 0, 0, 0], ["Np", "2d", 0, 0.5, 0.5], ["Cl", "4i", 0.2653, 0, 0.7424], ["Cl", "8j", 0.2161, 0.1585, 0.2245]], "relaxed_in": "r²SCAN+U+rVV10 (U = 3 eV on Cu)", "starting_structure": "a calculated one from the Alexandria database"}, "ground_state": {"method": "r²SCAN+U+rVV10", "program": "our DFT code", "energy_above_hull_meV_per_atom": 33, "magnetic_order": "antiferromagnetic"}, "notes_on_the_results": {"notes": ["Part of Np 6d lies far down, among the s bands, which pull its lower mark down to −14.8 eV, and can pull its centre too, which comes out at −5.34 eV, so neither is given as a value.", "The remaining notes are on the crystal's structure and ground state.", "The electrons with a U may settle in several states, and this is the lowest that a search found in this cell."]}, "run_times": {"this_property": ["Our DFT code, r²SCAN+U+rVV10 single point with density of states (16 atoms, 75 k-points, 480-point k-mesh for the density of states, spin-polarised): 5.3 min on 16 vCPUs (Intel Xeon)."]}}